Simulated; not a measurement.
{"fragment": "CH3C(O)O", "formula": "C2H3O2", "face": "Ir(100)", "about": "Part of a network of reactions for the thermal atomic layer deposition of Ir on itself. The slab was cut from the crystal at rev-vdW-DF2's lattice (a = 3.859 Å), and is 7.7 Å thick, with its lowest 60% of atoms held. In rev-vdW-DF2 its surface energy is 22% above that of the lowest face that was tried, (111). In rev-vdW-DF2's tests of this slab with Cl, CO and an adatom, a finer k-mesh than the energies' moved an energy of adsorption by up to 0.009 eV (0.5%), a wider cell (where the site was the same) by 0.02 eV (0.9%), and more held layers by 0.06 eV (3.3%), where the percentages are of those energies' mean size. This face is as it was cut. A real clean Ir(100) takes on a denser, nearly hexagonal top layer, which many adsorbates undo, and which wasn't calculated.", "method": "Plane-wave PAW DFT. rev-vdW-DF2 made the structures and vibrations, from starts that learned potentials proposed, and r²SCAN+rVV10, optB88-vdW and RPBE are single points on those structures. optB88-vdW is close kin to rev-vdW-DF2, so their agreement shows little, and RPBE has no dispersion, so it binds large fragments too weakly. A star marks what is adsorbed. Each fragment is alone in its cell on a clean face, where a film that grows is crowded and rough. Energies are electronic, with no zero-point energy unless they say so. The slab is Ir80, with its lowest 48 atoms held, in a cell of 1.19 nm² by 25 Å, with a dipole correction. Its k-mesh is 2×2 shifted for structures and 3×3 shifted for energies, which are extrapolated from a Gaussian smearing of 0.2 eV. Each energy had a search for lower electronic states. rev-vdW-DF2's also tested for a magnet, and the other methods have spin only where it found one. Free molecules and solids were relaxed in rev-vdW-DF2 too, in cells and meshes of their own, and each method has one cutoff for them and the slab. Atoms count as bonded within 1.22 times the sum of their covalent radii plus 0.1 Å, and hollows of different stacking aren't told apart. Wavenumbers are with the slab held still, so by the reduced mass the stretch of a bond to one of its atoms is too low, by up to about half where that atom is much the lighter.", "search": "The learned potential PET-MAD relaxed 112 starts, which were made by docking it at random sites. It then tried 64 changes to the lowest. Another learned potential relaxed 144 more starts. DFT relaxed 2 of the proposed structures.", "known_errors": ["Against 9 binding energies of H, O and small molecules on Ru, Rh and Ir, derived from measurements, the mean absolute error was 0.33 eV (29% of the mean size) in rev-vdW-DF2, 0.49 (43%) in r²SCAN+rVV10, 0.33 (29%) in optB88-vdW and 0.29 (25%) in RPBE. In rev-vdW-DF2, all of them were too strong. RPBE's error is mostly that of NH₃ and two alkanes, which it binds too weakly or not at all. In rev-vdW-DF2, 7 differences between them of over 0.2 eV (0.61 on average) were 25% off, and 100% had the right sign. So rev-vdW-DF2 missed our pass mark (0.2 eV and 25%, with differences under 50% off and 85% right in sign). Trends between faces are barely tested. No measured case had a halogen, a precursor or a large ligand, or was on Mo or a compound.", "A random 75 early fragments were searched again, about three times as hard and from another seed. In rev-vdW-DF2 that found a state over 0.1 eV lower (3% of a mean formation energy) in 6 of them, by at most 0.8 eV. The larger ones among them had had about 50 to 65 starts on PET-MAD, where later ones have 112."], "first_starts_that_became_something_else_on_PET-MAD": {"CH3* + CO2*": 1}, "formation_energy_eV": {"reaction": "2 CH4(g) + 2 H2O(g) → CH3C(O)O* + 4.5 H2(g)", "rev-vdW-DF2": 1.22, "r²SCAN+rVV10": 1.32, "optB88-vdW": 1.08, "RPBE": 2.28, "range": "1.20 eV, 81% of their mean size (0.24 eV without RPBE)", "signs": "agree"}, "in_rev-vdW-DF2": {"bonded": "O to 1 Ir (×2)", "bonds_to_the_slab_Å": {"O6–Ir(s)": [2.07], "O7–Ir(s)": [2.07]}, "own_bonds_Å": {"C1–H2": 1.09, "C1–H3": 1.09, "C1–H4": 1.1, "C1–C5": 1.5, "C5–O6": 1.27, "C5–O7": 1.27}, "bader_charge_e": -0.45, "bader_charges_e": {"C1": 0.03, "H2": 0.05, "H3": 0.05, "H4": 0.05, "C5": 1.52, "O6": -1.08, "O7": -1.08}, "work_function_eV": {"clean": 5.81, "with_it": 5.06}, "d_band_centre_of_the_bonded_atoms_when_clean_eV": -2.02, "largest_move_of_a_slab_atom_Å": 0.09, "wavenumbers_cm-1": "27 56 115 121 144 233 296 553 578 652 934 1009 1019 1340 1372 1398 1429 1462 2964 3036 3076", "structure_Å": "C1 0.00 0.00 4.21; H2 -0.90 0.48 4.61; H3 0.91 0.46 4.61; H4 -0.01 -1.06 4.50; C5 0.00 0.07 2.71; O6 1.13 0.08 2.13; O7 -1.13 0.08 2.13; Ir(s) 1.41 0.09 0.08; Ir(s) -1.41 0.09 0.08"}, "run_times": ["a search for a fragment's poses with the learned potential PET-MAD (87 atoms): 739 s on 16 vCPUs (Intel Xeon).", "relaxations with a learned potential, and not DFT (87 atoms): 19 s on one shared H100.", "rev-vdW-DF2 relaxation of a slab, 3 runs (80 to 87 atoms): 58 to 274 s each on 16 vCPUs (AMD EPYC, Intel Xeon).", "rev-vdW-DF2 single point on a slab, with a search for lower electronic states, 3 runs (80 to 87 atoms): 29 to 1,552 s each on 16 vCPUs (AMD EPYC, Intel Xeon).", "r²SCAN+rVV10 single point on a slab, with a search for lower electronic states, 2 runs (80 to 87 atoms): 193 to 305 s each on 16 vCPUs (AMD EPYC).", "optB88-vdW single point on a slab, with a search for lower electronic states, 2 runs (80 to 87 atoms): 49 to 291 s each on 16 vCPUs (AMD EPYC, Intel Xeon).", "RPBE single point on a slab, with a search for lower electronic states, 2 runs (80 to 87 atoms): 56 to 164 s each on 16 vCPUs (AMD EPYC, Intel Xeon).", "rev-vdW-DF2 force constants of an adsorbate by finite differences in the DFT code, 2 runs (87 atoms): 363 to 615 s each on 16 vCPUs (AMD EPYC, Intel Xeon)."]}